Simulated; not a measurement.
{"formula": "Pd", "space_group": "Fm-3m", "property": "a calculation that gave no result", "of": {"calculation": "a random alloy's supercell", "settings": {"element": "Pd", "by": "Co", "share": 0.25}}, "method": {"name": "a random alloy's supercell, for the crystal as relaxed in r²SCAN", "program": "dft"}, "caution": "The crystal's structure or ground state is in some doubt; see the notes after the results.", "structure": {"cell": {"a": 3.912}, "sites": [["Pd", "4a", 0, 0, 0]], "relaxed_in": "r²SCAN", "starting_structure": "a measured one from the Crystallography Open Database"}, "ground_state": {"method": "r²SCAN", "program": "dft", "energy_above_hull_meV_per_atom": 0, "magnetic_order": "ferromagnetic"}, "notes_on_the_results": {"notes": ["It was stopped before it finished.", "The remaining notes are on the crystal's structure and ground state.", "Learned potentials relaxed some other structures of this formula and put them higher, and DFT didn't calculate them, so one may still be lower.", "DFT often gives a metal weak moments that the real one lacks, so this one's may not be real."]}, "run_times": {"this_calculation": ["The learned potential PET-OMat, first guess at the structure, which DFT may not use (1 atom): 8 s on 4 vCPUs (Intel Xeon).", "r²SCAN single point, 11 runs: from 1 s (1 atom, 9×9×9 k-mesh, spin-polarised) to 13 s (4 atoms, 1,728 k-points, spin-polarised, light settings) on 4 vCPUs (AMD EPYC), summing to 59 s.", "r²SCAN relaxation, 5 runs (spin-polarised): from 10 s (1 atom, 20×20×20 k-mesh, 6 steps) to 50 s (2 atoms, 4,000 k-points, 8 steps) on 4 vCPUs (AMD EPYC), summing to 2.5 min.", "r²SCAN relaxation, 2 runs (spin-polarised, 5 steps): 21 s (2 atoms, 10,976 k-points) and 43 s (4 atoms, 5,400 k-points) on 16 vCPUs (AMD EPYC).", "r²SCAN single point with band energies (1 atom, 27×27×27 k-mesh, bands at 515 k-points, spin-polarised): 11 s on 4 vCPUs (AMD EPYC).", "The learned potential PET-OMat, relaxations of the shaken end members, with the choice of their supercell (63 atoms): 37 s on 4 vCPUs (Intel Xeon).", "icet and the learned potential PET-OMat, search for a special quasirandom structure, and its relaxation to start DFT from (63 atoms): 26 s on 4 vCPUs (Intel Xeon).", "r²SCAN relaxation, with its SCF unconverged, 2 runs (63 atoms, 48 k-points, spin-polarised): 85 min to 3.9 h each on 16 vCPUs (AMD EPYC).", "r²SCAN relaxation, out of memory (63 atoms, 48 k-points, spin-polarised): 7 s on 32 vCPUs (AMD EPYC).", "Together these used 86 vCPU-hours."]}}